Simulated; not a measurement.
{"material": "amorphous Al₀.₅Ti₀.₅O₁.₂₇N₀.₃₂ on GaN", "family": "amorphous insulators on GaN and silicon carbide", "design": {"channel": "GaN", "host": "Ti", "guest": "Al", "share": 0.5, "nitrogen": 0.2}, "what": "one periodic stack of amorphous Al₀.₅Ti₀.₅O₁.₂₇N₀.₃₂ and GaN(0001), with two interfaces", "formula": "Al23Ga120Ti23H18N137O64", "method": "Quenched from the melt with the learned potential PET-MAD, and partly relaxed in r²SCAN with the channel's inner planes held. The barriers use this stack's line-up, HSE06 edges for the channel, and dielectric-dependent PBE0 edges for the vibrating glass. The channel is two mirrored halves, whose backs are capped with hydrogen and face each other across a gap.", "check_against_measurements": {"summary": "Barriers for holes were compared with 18 photoemission values from three groups, mostly of simple oxides on GaN. A change of insulator within one group's values was 0.63 eV off, against 1.03 eV for predicting no change, but among the metal oxides alone it was hardly better than predicting no change. Barriers for electrons failed the same check (1.6 eV off, no better than no change), and oxynitrides, the interface's own dipole and the other properties are unchecked.", "properties": {"barrier for holes": {"bar": "missed, with an error in a change of 0.63 eV, where 0.5 was allowed and predicting no change gives 1.03", "least_change_taken_as_resolved": "0.65 eV"}}, "failed": {"barrier for electrons": "an error in a change of 1.63 eV, against a bar of 0.50 and 1.60 for predicting no change"}}, "known_limit": "Against 12 measured cases on GaN and SiC, ten of this method's conduction edges were within about 0.8 eV, as often high as low. MgO's was about 3 eV too low, and that of an oxide of Al and Ti 1.5 eV too high. So a change in the barrier for electrons between insulators was no better than predicting none.", "caveats": ["By our own rule, a cell is partly crystallised if its cations' strongest Bragg peak is over half a perfect crystal's. Glassy ones have 0.15 to 0.4 of it, and some lie between.", "The hybrid's gaps of these glasses can miss those of real films by about 2 eV either way. Silica's is 9.9 eV against a measured 8.9 (Afanas'ev and Stesmans, 2000), and MgO's barriers on GaN are 2.3 eV for holes and 0.1 for electrons, against a measured 1.2 and 2.8 (Supardan and colleagues, 2019)."], "why_null": "On GaN, this method put the conduction edge about 3 eV too low for MgO, and 1.5 eV too high for an oxide of Al and Ti, so it gives no barrier for electrons for insulators like those.", "against_photoemission": "This very pair wasn't compared. In the check's Al₀.₆₄Ti₀.₃₆O₁.₆₈ on GaN, the insulator's conduction edge over the channel's valence edge is 1.55 eV above one group's measured value, and the barrier for holes is 0.66 eV above one group's measured value. Nitrogen moves the valence edge, and this design may miss by another amount.", "quench_ps": 14.1, "partly_crystallised": false, "strongest_bragg_peak_of_the_cations": 0.186, "barriers_ev": {"electrons": null, "holes": 0.447}, "r2scan_gap_at_one_k_point_ev": 1.867, "largest_force_left_ev_angstrom": 0.066, "structure_from_learned_potential": {"lattice_angstrom": [[9.567, 5.524, 0.0], [-9.567, 5.524, 0.0], [0.0, 0.0, 45.841]], "sites_fractional": [["Ga", 0.0021, 0.503, 0.6111], ["Ga", 0.167, 0.8322, 0.6115], ["Ga", 0.0054, 0.0011, 0.611], ["Ga", 0.1742, 0.3357, 0.6106], ["Ga", 0.3362, 0.669, 0.6112], ["Ga", 0.336, 0.1655, 0.6104], ["Ga", 0.5057, 0.5037, 0.6124], ["Ga", 0.6722, 0.8367, 0.6134], ["Ga", 0.4985, 0.9955, 0.6131], ["Ga", 0.6719, 0.3254, 0.6139], ["Ga", 0.8344, 0.6654, 0.6114], ["Ga", 0.8407, 0.1668, 0.6099], ["N", 0.1688, 0.667, 0.5976], ["N", 0.3349, 0.9971, 0.5973], ["N", 0.1716, 0.169, 0.5967], ["N", 0.3398, 0.5033, 0.5978], ["N", 0.5039, 0.8338, 0.5985], ["N", 0.5072, 0.3349, 0.6002], ["N", 0.6693, 0.6681, 0.5979], ["N", 0.8388, 0.0003, 0.5976], ["N", 0.6681, 0.1596, 0.598], ["N", 0.8313, 0.4959, 0.598], ["N", 0.0004, 0.8323, 0.5975], ["N", 0.007, 0.3383, 0.5975], ["Ga", 0.1669, 0.6667, 0.5551], ["Ga", 0.3337, 0.9991, 0.5552], ["Ga", 0.1671, 0.1668, 0.5547], ["Ga", 0.3345, 0.5007, 0.5552], ["Ga", 0.5011, 0.834, 0.5558], ["Ga", 0.5017, 0.3341, 0.5561], ["Ga", 0.667, 0.6672, 0.5556], ["Ga", 0.8337, 0.9994, 0.5552], ["Ga", 0.6662, 0.1654, 0.5555], ["Ga", 0.8324, 0.4991, 0.5555], ["Ga", 1.0, 0.8332, 0.5552], ["Ga", 0.0012, 0.3344, 0.555], ["N", 0.0, 0.5, 0.5414], ["N", 0.1667, 0.8333, 0.5414], ["N", 0.0, 0.0, 0.5414], ["N", 0.1667, 0.3333, 0.5414], ["N", 0.3333, 0.6667, 0.5414], ["N", 0.3333, 0.1667, 0.5414], ["N", 0.5, 0.5, 0.5414], ["N", 0.6667, 0.8333, 0.5414], ["N", 0.5, 0.0, 0.5414], ["N", 0.6667, 0.3333, 0.5414], ["N", 0.8333, 0.6667, 0.5414], ["N", 0.8333, 0.1667, 0.5414], ["Ga", 0.0, 0.5, 0.4987], ["Ga", 0.1667, 0.8333, 0.4987], ["Ga", 0.0, 0.0, 0.4987], ["Ga", 0.1667, 0.3333, 0.4987], ["Ga", 0.3333, 0.6667, 0.4987], ["Ga", 0.3333, 0.1667, 0.4987], ["Ga", 0.5, 0.5, 0.4987], ["Ga", 0.6667, 0.8333, 0.4987], ["Ga", 0.5, 0.0, 0.4987], ["Ga", 0.6667, 0.3333, 0.4987], ["Ga", 0.8333, 0.6667, 0.4987], ["Ga", 0.8333, 0.1667, 0.4987], ["N", 0.1667, 0.6667, 0.4848], ["N", 0.3333, 1.0, 0.4848], ["N", 0.1667, 0.1667, 0.4848], ["N", 0.3333, 0.5, 0.4848], ["N", 0.5, 0.8333, 0.4848], ["N", 0.5, 0.3333, 0.4848], ["N", 0.6667, 0.6667, 0.4848], ["N", 0.8333, 1.0, 0.4848], ["N", 0.6667, 0.1667, 0.4848], ["N", 0.8333, 0.5, 0.4848], ["N", 0.0, 0.8333, 0.4848], ["N", 1.0, 0.3333, 0.4848], ["Ga", 0.1667, 0.6667, 0.4421], ["Ga", 0.3333, 1.0, 0.4421], ["Ga", 0.1667, 0.1667, 0.4421], ["Ga", 0.3333, 0.5, 0.4421], ["Ga", 0.5, 0.8333, 0.4421], ["Ga", 0.5, 0.3333, 0.4421], ["Ga", 0.6667, 0.6667, 0.4421], ["Ga", 0.8333, 1.0, 0.4421], ["Ga", 0.6667, 0.1667, 0.4421], ["Ga", 0.8333, 0.5, 0.4421], ["Ga", 0.0, 0.8333, 0.4421], ["Ga", 1.0, 0.3333, 0.4421], ["N", 0.0, 0.5, 0.4281], ["N", 0.1667, 0.8333, 0.4281], ["N", 0.0, 0.0, 0.4281], ["N", 0.1667, 0.3333, 0.4281], ["N", 0.3333, 0.6667, 0.4281], ["N", 0.3333, 0.1667, 0.4281], ["N", 0.5, 0.5, 0.4281], ["N", 0.6667, 0.8333, 0.4281], ["N", 0.5, 0.0, 0.4281], ["N", 0.6667, 0.3333, 0.4281], ["N", 0.8333, 0.6667, 0.4281], ["N", 0.8333, 0.1667, 0.4281], ["Ga", 0.0, 0.5, 0.3854], ["Ga", 0.1667, 0.8333, 0.3854], ["Ga", 0.0, 0.0, 0.3854], ["Ga", 0.1667, 0.3333, 0.3854], ["Ga", 0.3333, 0.6667, 0.3854], ["Ga", 0.3333, 0.1667, 0.3854], ["Ga", 0.5, 0.5, 0.3854], ["Ga", 0.6667, 0.8333, 0.3854], ["Ga", 0.5, 0.0, 0.3854], ["Ga", 0.6667, 0.3333, 0.3854], ["Ga", 0.8333, 0.6667, 0.3854], ["Ga", 0.8333, 0.1667, 0.3854], ["N", 0.1667, 0.6667, 0.3715], ["N", 0.3333, 1.0, 0.3715], ["N", 0.1667, 0.1667, 0.3715], ["N", 0.3333, 0.5, 0.3715], ["N", 0.5, 0.8333, 0.3715], ["N", 0.5, 0.3333, 0.3715], ["N", 0.6667, 0.6667, 0.3715], ["N", 0.8333, 1.0, 0.3715], ["N", 0.6667, 0.1667, 0.3715], ["N", 0.8333, 0.5, 0.3715], ["N", 0.0, 0.8333, 0.3715], ["N", 1.0, 0.3333, 0.3715], ["H", 0.3333, 1.0, 0.3492], ["H", 0.1667, 0.1667, 0.3492], ["H", 0.3333, 0.5, 0.3492], ["H", 0.5, 0.8333, 0.3492], ["H", 0.6667, 0.6667, 0.3492], ["H", 0.6667, 0.1667, 0.3492], ["H", 0.8333, 0.5, 0.3492], ["H", 0.0, 0.8333, 0.3492], ["H", 1.0, 0.3333, 0.3492], ["Ga", 0.002, 0.5034, 0.0003], ["Ga", 0.174, 0.842, 0.9977], ["Ga", 0.0037, 0.0051, 0.0007], ["Ga", 0.1654, 0.3342, 0.0018], ["Ga", 0.3316, 0.6675, 0.9987], ["Ga", 0.3377, 0.1712, 0.9987], ["Ga", 0.4996, 0.5067, 0.0004], ["Ga", 0.667, 0.8402, 0.0007], ["Ga", 0.5014, 0.0051, 0.9994], ["Ga", 0.6674, 0.3408, 0.0006], ["Ga", 0.8378, 0.6782, 0.0012], ["Ga", 0.8346, 0.1715, 0.0006], ["N", 0.1688, 0.6715, 0.0132], ["N", 0.3386, 0.0068, 0.0146], ["N", 0.171, 0.1699, 0.0141], ["N", 0.3323, 0.5032, 0.0142], ["N", 0.497, 0.8352, 0.0134], ["N", 0.5023, 0.3413, 0.0142], ["N", 0.6677, 0.6726, 0.014], ["N", 0.8345, 0.0044, 0.0147], ["N", 0.668, 0.1733, 0.0133], ["N", 0.8356, 0.5073, 0.0137], ["N", 0.0064, 0.8401, 0.014], ["N", 0.9985, 0.3365, 0.0152], ["Ga", 0.1675, 0.668, 0.056], ["Ga", 0.3339, 0.0008, 0.0564], ["Ga", 0.1678, 0.1668, 0.0566], ["Ga", 0.3334, 0.5007, 0.0567], ["Ga", 0.499, 0.8334, 0.0563], ["Ga", 0.4998, 0.3338, 0.0566], ["Ga", 0.6667, 0.6672, 0.0567], ["Ga", 0.8337, 0.0006, 0.0569], ["Ga", 0.6666, 0.1673, 0.0564], ["Ga", 0.8338, 0.5008, 0.0566], ["Ga", 0.0019, 0.8346, 0.0565], ["Ga", 0.9995, 0.3336, 0.0571], ["N", 0.0, 0.5, 0.0706], ["N", 0.1667, 0.8333, 0.0706], ["N", 0.0, 0.0, 0.0706], ["N", 0.1667, 0.3333, 0.0706], ["N", 0.3333, 0.6667, 0.0706], ["N", 0.3333, 0.1667, 0.0706], ["N", 0.5, 0.5, 0.0706], ["N", 0.6667, 0.8333, 0.0706], ["N", 0.5, 0.0, 0.0706], ["N", 0.6667, 0.3333, 0.0706], ["N", 0.8333, 0.6667, 0.0706], ["N", 0.8333, 0.1667, 0.0706], ["Ga", 0.0, 0.5, 0.1133], ["Ga", 0.1667, 0.8333, 0.1133], ["Ga", 0.0, 0.0, 0.1133], ["Ga", 0.1667, 0.3333, 0.1133], ["Ga", 0.3333, 0.6667, 0.1133], ["Ga", 0.3333, 0.1667, 0.1133], ["Ga", 0.5, 0.5, 0.1133], ["Ga", 0.6667, 0.8333, 0.1133], ["Ga", 0.5, 0.0, 0.1133], ["Ga", 0.6667, 0.3333, 0.1133], ["Ga", 0.8333, 0.6667, 0.1133], ["Ga", 0.8333, 0.1667, 0.1133], ["N", 0.1667, 0.6667, 0.1273], ["N", 0.3333, 1.0, 0.1273], ["N", 0.1667, 0.1667, 0.1273], ["N", 0.3333, 0.5, 0.1273], ["N", 0.5, 0.8333, 0.1273], ["N", 0.5, 0.3333, 0.1273], ["N", 0.6667, 0.6667, 0.1273], ["N", 0.8333, 1.0, 0.1273], ["N", 0.6667, 0.1667, 0.1273], ["N", 0.8333, 0.5, 0.1273], ["N", 0.0, 0.8333, 0.1273], ["N", 1.0, 0.3333, 0.1273], ["Ga", 0.1667, 0.6667, 0.17], ["Ga", 0.3333, 1.0, 0.17], ["Ga", 0.1667, 0.1667, 0.17], ["Ga", 0.3333, 0.5, 0.17], ["Ga", 0.5, 0.8333, 0.17], ["Ga", 0.5, 0.3333, 0.17], ["Ga", 0.6667, 0.6667, 0.17], ["Ga", 0.8333, 1.0, 0.17], ["Ga", 0.6667, 0.1667, 0.17], ["Ga", 0.8333, 0.5, 0.17], ["Ga", 0.0, 0.8333, 0.17], ["Ga", 1.0, 0.3333, 0.17], ["N", 0.0, 0.5, 0.1839], ["N", 0.1667, 0.8333, 0.1839], ["N", 0.0, 0.0, 0.1839], ["N", 0.1667, 0.3333, 0.1839], ["N", 0.3333, 0.6667, 0.1839], ["N", 0.3333, 0.1667, 0.1839], ["N", 0.5, 0.5, 0.1839], ["N", 0.6667, 0.8333, 0.1839], ["N", 0.5, 0.0, 0.1839], ["N", 0.6667, 0.3333, 0.1839], ["N", 0.8333, 0.6667, 0.1839], ["N", 0.8333, 0.1667, 0.1839], ["Ga", 0.0, 0.5, 0.2266], ["Ga", 0.1667, 0.8333, 0.2266], ["Ga", 0.0, 0.0, 0.2266], ["Ga", 0.1667, 0.3333, 0.2266], ["Ga", 0.3333, 0.6667, 0.2266], ["Ga", 0.3333, 0.1667, 0.2266], ["Ga", 0.5, 0.5, 0.2266], ["Ga", 0.6667, 0.8333, 0.2266], ["Ga", 0.5, 0.0, 0.2266], ["Ga", 0.6667, 0.3333, 0.2266], ["Ga", 0.8333, 0.6667, 0.2266], ["Ga", 0.8333, 0.1667, 0.2266], ["N", 0.1667, 0.6667, 0.2406], ["N", 0.3333, 1.0, 0.2406], ["N", 0.1667, 0.1667, 0.2406], ["N", 0.3333, 0.5, 0.2406], ["N", 0.5, 0.8333, 0.2406], ["N", 0.5, 0.3333, 0.2406], ["N", 0.6667, 0.6667, 0.2406], ["N", 0.8333, 1.0, 0.2406], ["N", 0.6667, 0.1667, 0.2406], ["N", 0.8333, 0.5, 0.2406], ["N", 0.0, 0.8333, 0.2406], ["N", 1.0, 0.3333, 0.2406], ["H", 0.3333, 1.0, 0.2628], ["H", 0.1667, 0.1667, 0.2628], ["H", 0.3333, 0.5, 0.2628], ["H", 0.5, 0.8333, 0.2628], ["H", 0.6667, 0.6667, 0.2628], ["H", 0.6667, 0.1667, 0.2628], ["H", 0.8333, 0.5, 0.2628], ["H", 0.0, 0.8333, 0.2628], ["H", 1.0, 0.3333, 0.2628], ["Al", 0.9917, 0.1659, 0.9428], ["Al", 0.6082, 0.9386, 0.8754], ["O", 0.7882, 0.1115, 0.7586], ["O", 0.714, 0.3545, 0.7556], ["O", 0.8547, 0.5394, 0.9079], ["N", 0.0385, 0.3333, 0.6953], ["O", 0.4043, 0.2529, 0.7497], ["O", 0.3013, 0.9571, 0.6978], ["O", 0.2142, 0.874, 0.9598], ["O", 0.796, 0.6485, 0.8094], ["Al", 0.3788, 0.0339, 0.8698], ["Ti", 0.4992, 0.3547, 0.9432], ["O", 0.6966, 0.1045, 0.8996], ["Ti", 0.2129, 0.4638, 0.8819], ["N", 0.9135, 0.4838, 0.8012], ["O", 0.5198, 0.2109, 0.7027], ["Ti", 0.8526, 0.5377, 0.946], ["N", 0.6567, 0.8449, 0.9591], ["O", 0.6944, 0.2731, 0.6524], ["O", 0.6537, 0.1894, 0.8019], ["O", 0.5099, 0.557, 0.7488], ["Al", 0.1854, 0.0088, 0.8164], ["N", 0.9337, 0.3651, 0.8663], ["N", 0.0619, 0.3017, 0.9106], ["O", 0.4883, 0.9693, 0.855], ["O", 0.0495, 0.0348, 0.6505], ["O", 0.9638, 0.7691, 0.702], ["Ti", 0.9024, 0.0817, 0.8265], ["O", 0.4983, 0.6053, 0.8113], ["O", 0.9864, 0.0136, 0.9607], ["N", 0.6349, 0.5623, 0.8573], ["Al", 0.439, 0.4075, 0.7698], ["O", 0.8159, 0.3375, 0.7032], ["O", 0.145, 0.9726, 0.7469], ["O", 0.3763, 0.0252, 0.9064], ["O", 0.3185, 0.5235, 0.7037], ["O", 0.2305, 0.9943, 0.8508], ["Al", 0.5839, 0.6511, 0.8838], ["O", 0.1395, 0.6435, 0.698], ["N", 0.847, 0.0107, 0.917], ["Ti", 0.3345, 0.0884, 0.7275], ["Ti", 0.0013, 0.6781, 0.6737], ["O", 0.7766, 0.9078, 0.8065], ["O", 0.4082, 0.5711, 0.8983], ["O", 0.9838, 0.115, 0.8612], ["O", 0.8938, 0.1985, 0.6495], ["Ti", 0.9033, 0.1896, 0.8862], ["O", 0.8223, 0.6537, 0.652], ["O", 0.8629, 0.6563, 0.7561], ["Al", 0.9967, 0.8358, 0.766], ["O", 0.4774, 0.9779, 0.6542], ["O", 0.2705, 0.6011, 0.7506], ["N", 0.6951, 0.838, 0.6537], ["Ti", 0.1926, 0.0113, 0.6697], ["N", 0.155, 0.5714, 0.9026], ["O", 0.4969, 0.3605, 0.904], ["Ti", 0.6723, 0.0203, 0.936], ["N", 0.3771, 0.1846, 0.9585], ["Ti", 0.5118, 0.198, 0.7804], ["Al", 0.9622, 0.6638, 0.8184], ["Al", 0.3558, 0.0151, 0.943], ["O", 0.533, 0.8473, 0.9111], ["O", 0.7477, 0.0829, 0.8473], ["Al", 0.0416, 0.0484, 0.7295], ["O", 0.6783, 0.3871, 0.9594], ["O", 0.571, 0.3988, 0.7909], ["O", 0.5317, 0.2152, 0.855], ["Al", 0.1094, 0.2331, 0.785], ["Ti", 0.5002, 0.6971, 0.9354], ["N", 0.6787, 0.0694, 0.7023], ["Ti", 0.1393, 0.5004, 0.7199], ["Ti", 0.3297, 0.8072, 0.6792], ["O", 0.4912, 0.5071, 0.9593], ["O", 0.2081, 0.3486, 0.6509], ["Ti", 0.8753, 0.2013, 0.7215], ["O", 0.6331, 0.7998, 0.8607], ["N", 0.91, 0.0554, 0.7017], ["Al", 0.6792, 0.6653, 0.6684], ["Al", 0.7601, 0.9389, 0.7688], ["O", 0.0685, 0.8303, 0.8003], ["O", 0.2852, 0.3689, 0.79], ["Ti", 0.988, 0.5402, 0.8828], ["Al", 0.5526, 0.9671, 0.7325], ["Al", 0.5803, 0.1303, 0.677], ["O", 0.3547, 0.3609, 0.8504], ["O", 0.3355, 0.137, 0.6498], ["Al", 0.6193, 0.1324, 0.8387], ["O", 0.9717, 0.5029, 0.6513], ["N", 0.1436, 0.8203, 0.6529], ["Al", 0.8751, 0.3376, 0.6677], ["O", 0.8307, 0.1581, 0.9597], ["N", 0.2014, 0.4928, 0.8415], ["Ti", 0.714, 0.9161, 0.6894], ["O", 0.3281, 0.6596, 0.652], ["O", 0.5074, 0.5368, 0.654], ["N", 0.9704, 0.2587, 0.805], ["O", 0.6694, 0.7012, 0.9173], ["Ti", 0.5118, 0.3719, 0.8645], ["O", 0.0789, 0.0856, 0.8067], ["O", 0.0199, 0.6543, 0.8524], ["O", 0.3263, 0.6317, 0.9571], ["Ti", 0.0353, 0.1902, 0.673], ["Al", 0.7589, 0.507, 0.7819], ["Ti", 0.8175, 0.8609, 0.9385], ["Al", 0.3392, 0.5115, 0.6661], ["Ti", 0.86, 0.3165, 0.7791], ["O", 0.5898, 0.8498, 0.7533], ["Al", 0.0165, 0.4179, 0.8295], ["O", 0.9811, 0.3846, 0.7476], ["O", 0.7046, 0.5179, 0.7046], ["O", 0.8545, 0.6974, 0.96], ["Ti", 0.6647, 0.6949, 0.8277], ["Ti", 0.4378, 0.6603, 0.7348], ["O", 0.8906, 0.9064, 0.7524], ["Al", 0.3335, 0.4657, 0.8237], ["O", 0.1858, 0.1175, 0.7017], ["O", 0.4624, 0.0472, 0.7496], ["N", 0.4525, 0.8139, 0.7056], ["O", 0.0702, 0.1971, 0.7486], ["Al", 0.8017, 0.6792, 0.7216], ["O", 0.3553, 0.1036, 0.7991], ["O", 0.6955, 0.7429, 0.705], ["N", 0.9975, 0.504, 0.9584], ["Al", 0.6771, 0.3585, 0.7169], ["O", 0.5192, 0.0183, 0.9582], ["O", 0.1284, 0.3207, 0.9625], ["Ti", 0.1352, 0.4817, 0.9398]]}, "structure_after_r2scan": {"lattice_angstrom": [[9.567, 5.524, 0.0], [-9.567, 5.524, 0.0], [0.0, 0.0, 45.841]], "sites_fractional": [["Ga", 0.9982, 0.4989, 0.6114], ["Ga", 0.1624, 0.8283, 0.6118], ["Ga", 0.002, 0.998, 0.611], ["Ga", 0.1704, 0.3318, 0.6108], ["Ga", 0.3324, 0.6654, 0.6115], ["Ga", 0.3326, 0.1618, 0.6109], ["Ga", 0.5013, 0.5001, 0.6124], ["Ga", 0.6692, 0.8341, 0.6135], ["Ga", 0.4943, 0.9915, 0.6135], ["Ga", 0.6682, 0.3216, 0.6142], ["Ga", 0.8303, 0.6613, 0.6113], ["Ga", 0.8366, 0.1632, 0.6101], ["N", 0.1651, 0.6635, 0.5979], ["N", 0.3314, 0.9937, 0.5976], ["N", 0.1689, 0.1659, 0.5969], ["N", 0.336, 0.5, 0.5979], ["N", 0.5003, 0.8302, 0.5986], ["N", 0.5039, 0.3317, 0.6003], ["N", 0.6656, 0.6648, 0.598], ["N", 0.836, 0.9978, 0.5976], ["N", 0.6644, 0.1562, 0.5981], ["N", 0.8281, 0.4923, 0.5981], ["N", 0.9965, 0.829, 0.5976], ["N", 0.0035, 0.3346, 0.5977], ["Ga", 0.1665, 0.6665, 0.5553], ["Ga", 0.3334, 0.9987, 0.5554], ["Ga", 0.1669, 0.1666, 0.5549], ["Ga", 0.334, 0.5004, 0.5553], ["Ga", 0.5006, 0.8336, 0.5559], ["Ga", 0.5014, 0.3337, 0.5563], ["Ga", 0.6666, 0.6669, 0.5556], ["Ga", 0.8334, 0.9992, 0.5553], ["Ga", 0.6657, 0.1649, 0.5556], ["Ga", 0.8321, 0.4987, 0.5556], ["Ga", 0.9995, 0.8328, 0.5553], ["Ga", 0.0008, 0.3341, 0.5552], ["N", 0.0, 0.5, 0.5414], ["N", 0.1667, 0.8333, 0.5414], ["N", 0.0, 0.0, 0.5414], ["N", 0.1667, 0.3333, 0.5414], ["N", 0.3333, 0.6667, 0.5414], ["N", 0.3333, 0.1667, 0.5414], ["N", 0.5, 0.5, 0.5414], ["N", 0.6667, 0.8333, 0.5414], ["N", 0.5, 0.0, 0.5414], ["N", 0.6667, 0.3333, 0.5414], ["N", 0.8333, 0.6667, 0.5414], ["N", 0.8333, 0.1667, 0.5414], ["Ga", 0.0, 0.5, 0.4987], ["Ga", 0.1667, 0.8333, 0.4987], ["Ga", 0.0, 0.0, 0.4987], ["Ga", 0.1667, 0.3333, 0.4987], ["Ga", 0.3333, 0.6667, 0.4987], ["Ga", 0.3333, 0.1667, 0.4987], ["Ga", 0.5, 0.5, 0.4987], ["Ga", 0.6667, 0.8333, 0.4987], ["Ga", 0.5, 0.0, 0.4987], ["Ga", 0.6667, 0.3333, 0.4987], ["Ga", 0.8333, 0.6667, 0.4987], ["Ga", 0.8333, 0.1667, 0.4987], ["N", 0.1667, 0.6667, 0.4848], ["N", 0.3333, 1.0, 0.4848], ["N", 0.1667, 0.1667, 0.4848], ["N", 0.3333, 0.5, 0.4848], ["N", 0.5, 0.8333, 0.4848], ["N", 0.5, 0.3333, 0.4848], ["N", 0.6667, 0.6667, 0.4848], ["N", 0.8333, 1.0, 0.4848], ["N", 0.6667, 0.1667, 0.4848], ["N", 0.8333, 0.5, 0.4848], ["N", 0.0, 0.8333, 0.4848], ["N", 1.0, 0.3333, 0.4848], ["Ga", 0.1667, 0.6667, 0.4421], ["Ga", 0.3333, 1.0, 0.4421], ["Ga", 0.1667, 0.1667, 0.4421], ["Ga", 0.3333, 0.5, 0.4421], ["Ga", 0.5, 0.8333, 0.4421], ["Ga", 0.5, 0.3333, 0.4421], ["Ga", 0.6667, 0.6667, 0.4421], ["Ga", 0.8333, 1.0, 0.4421], ["Ga", 0.6667, 0.1667, 0.4421], ["Ga", 0.8333, 0.5, 0.4421], ["Ga", 0.0, 0.8333, 0.4421], ["Ga", 1.0, 0.3333, 0.4421], ["N", 0.0, 0.5, 0.4281], ["N", 0.1667, 0.8333, 0.4281], ["N", 0.0, 0.0, 0.4281], ["N", 0.1667, 0.3333, 0.4281], ["N", 0.3333, 0.6667, 0.4281], ["N", 0.3333, 0.1667, 0.4281], ["N", 0.5, 0.5, 0.4281], ["N", 0.6667, 0.8333, 0.4281], ["N", 0.5, 0.0, 0.4281], ["N", 0.6667, 0.3333, 0.4281], ["N", 0.8333, 0.6667, 0.4281], ["N", 0.8333, 0.1667, 0.4281], ["Ga", 0.0, 0.5, 0.3854], ["Ga", 0.1667, 0.8333, 0.3854], ["Ga", 0.0, 0.0, 0.3854], ["Ga", 0.1667, 0.3333, 0.3854], ["Ga", 0.3333, 0.6667, 0.3854], ["Ga", 0.3333, 0.1667, 0.3854], ["Ga", 0.5, 0.5, 0.3854], ["Ga", 0.6667, 0.8333, 0.3854], ["Ga", 0.5, 0.0, 0.3854], ["Ga", 0.6667, 0.3333, 0.3854], ["Ga", 0.8333, 0.6667, 0.3854], ["Ga", 0.8333, 0.1667, 0.3854], ["N", 0.1667, 0.6667, 0.3715], ["N", 0.3333, 1.0, 0.3715], ["N", 0.1667, 0.1667, 0.3715], ["N", 0.3333, 0.5, 0.3715], ["N", 0.5, 0.8333, 0.3715], ["N", 0.5, 0.3333, 0.3715], ["N", 0.6667, 0.6667, 0.3715], ["N", 0.8333, 1.0, 0.3715], ["N", 0.6667, 0.1667, 0.3715], ["N", 0.8333, 0.5, 0.3715], ["N", 0.0, 0.8333, 0.3715], ["N", 1.0, 0.3333, 0.3715], ["H", 0.3333, 1.0, 0.3492], ["H", 0.1667, 0.1667, 0.3492], ["H", 0.3333, 0.5, 0.3492], ["H", 0.5, 0.8333, 0.3492], ["H", 0.6667, 0.6667, 0.3492], ["H", 0.6667, 0.1667, 0.3492], ["H", 0.8333, 0.5, 0.3492], ["H", 0.0, 0.8333, 0.3492], ["H", 1.0, 0.3333, 0.3492], ["Ga", 0.0008, 0.5015, 0.0005], ["Ga", 0.1732, 0.8403, 0.998], ["Ga", 0.0017, 0.003, 0.0005], ["Ga", 0.1639, 0.3324, 0.0013], ["Ga", 0.3297, 0.6653, 0.9989], ["Ga", 0.3364, 0.1693, 0.999], ["Ga", 0.4983, 0.5045, 0.0006], ["Ga", 0.6654, 0.8379, 0.0008], ["Ga", 0.4999, 0.0033, 0.9995], ["Ga", 0.6664, 0.3391, 0.0008], ["Ga", 0.8372, 0.6762, 0.0012], ["Ga", 0.8331, 0.1691, 0.0002], ["N", 0.1675, 0.6696, 0.0133], ["N", 0.3377, 0.0054, 0.0147], ["N", 0.1693, 0.1684, 0.0139], ["N", 0.3308, 0.5011, 0.0142], ["N", 0.4955, 0.8336, 0.0134], ["N", 0.5014, 0.3395, 0.0144], ["N", 0.667, 0.6708, 0.0139], ["N", 0.833, 0.0026, 0.0147], ["N", 0.6671, 0.1716, 0.0132], ["N", 0.8347, 0.5057, 0.0139], ["N", 0.0056, 0.8388, 0.0139], ["N", 0.9973, 0.3344, 0.015], ["Ga", 0.1673, 0.6678, 0.056], ["Ga", 0.3338, 0.0007, 0.0564], ["Ga", 0.1675, 0.1667, 0.0564], ["Ga", 0.3329, 0.5003, 0.0566], ["Ga", 0.4987, 0.8332, 0.0563], ["Ga", 0.4996, 0.3337, 0.0566], ["Ga", 0.6667, 0.6671, 0.0566], ["Ga", 0.8335, 0.0004, 0.0568], ["Ga", 0.6665, 0.1671, 0.0563], ["Ga", 0.8337, 0.5008, 0.0566], ["Ga", 0.0018, 0.8345, 0.0564], ["Ga", 0.9993, 0.3333, 0.057], ["N", 0.0, 0.5, 0.0706], ["N", 0.1667, 0.8333, 0.0706], ["N", 0.0, 0.0, 0.0706], ["N", 0.1667, 0.3333, 0.0706], ["N", 0.3333, 0.6667, 0.0706], ["N", 0.3333, 0.1667, 0.0706], ["N", 0.5, 0.5, 0.0706], ["N", 0.6667, 0.8333, 0.0706], ["N", 0.5, 0.0, 0.0706], ["N", 0.6667, 0.3333, 0.0706], ["N", 0.8333, 0.6667, 0.0706], ["N", 0.8333, 0.1667, 0.0706], ["Ga", 0.0, 0.5, 0.1133], ["Ga", 0.1667, 0.8333, 0.1133], ["Ga", 0.0, 0.0, 0.1133], ["Ga", 0.1667, 0.3333, 0.1133], ["Ga", 0.3333, 0.6667, 0.1133], ["Ga", 0.3333, 0.1667, 0.1133], ["Ga", 0.5, 0.5, 0.1133], ["Ga", 0.6667, 0.8333, 0.1133], ["Ga", 0.5, 0.0, 0.1133], ["Ga", 0.6667, 0.3333, 0.1133], ["Ga", 0.8333, 0.6667, 0.1133], ["Ga", 0.8333, 0.1667, 0.1133], ["N", 0.1667, 0.6667, 0.1273], ["N", 0.3333, 1.0, 0.1273], ["N", 0.1667, 0.1667, 0.1273], ["N", 0.3333, 0.5, 0.1273], ["N", 0.5, 0.8333, 0.1273], ["N", 0.5, 0.3333, 0.1273], ["N", 0.6667, 0.6667, 0.1273], ["N", 0.8333, 1.0, 0.1273], ["N", 0.6667, 0.1667, 0.1273], ["N", 0.8333, 0.5, 0.1273], ["N", 0.0, 0.8333, 0.1273], ["N", 1.0, 0.3333, 0.1273], ["Ga", 0.1667, 0.6667, 0.17], ["Ga", 0.3333, 1.0, 0.17], ["Ga", 0.1667, 0.1667, 0.17], ["Ga", 0.3333, 0.5, 0.17], ["Ga", 0.5, 0.8333, 0.17], ["Ga", 0.5, 0.3333, 0.17], ["Ga", 0.6667, 0.6667, 0.17], ["Ga", 0.8333, 1.0, 0.17], ["Ga", 0.6667, 0.1667, 0.17], ["Ga", 0.8333, 0.5, 0.17], ["Ga", 0.0, 0.8333, 0.17], ["Ga", 1.0, 0.3333, 0.17], ["N", 0.0, 0.5, 0.1839], ["N", 0.1667, 0.8333, 0.1839], ["N", 0.0, 0.0, 0.1839], ["N", 0.1667, 0.3333, 0.1839], ["N", 0.3333, 0.6667, 0.1839], ["N", 0.3333, 0.1667, 0.1839], ["N", 0.5, 0.5, 0.1839], ["N", 0.6667, 0.8333, 0.1839], ["N", 0.5, 0.0, 0.1839], ["N", 0.6667, 0.3333, 0.1839], ["N", 0.8333, 0.6667, 0.1839], ["N", 0.8333, 0.1667, 0.1839], ["Ga", 0.0, 0.5, 0.2266], ["Ga", 0.1667, 0.8333, 0.2266], ["Ga", 0.0, 0.0, 0.2266], ["Ga", 0.1667, 0.3333, 0.2266], ["Ga", 0.3333, 0.6667, 0.2266], ["Ga", 0.3333, 0.1667, 0.2266], ["Ga", 0.5, 0.5, 0.2266], ["Ga", 0.6667, 0.8333, 0.2266], ["Ga", 0.5, 0.0, 0.2266], ["Ga", 0.6667, 0.3333, 0.2266], ["Ga", 0.8333, 0.6667, 0.2266], ["Ga", 0.8333, 0.1667, 0.2266], ["N", 0.1667, 0.6667, 0.2406], ["N", 0.3333, 1.0, 0.2406], ["N", 0.1667, 0.1667, 0.2406], ["N", 0.3333, 0.5, 0.2406], ["N", 0.5, 0.8333, 0.2406], ["N", 0.5, 0.3333, 0.2406], ["N", 0.6667, 0.6667, 0.2406], ["N", 0.8333, 1.0, 0.2406], ["N", 0.6667, 0.1667, 0.2406], ["N", 0.8333, 0.5, 0.2406], ["N", 0.0, 0.8333, 0.2406], ["N", 1.0, 0.3333, 0.2406], ["H", 0.3333, 1.0, 0.2628], ["H", 0.1667, 0.1667, 0.2628], ["H", 0.3333, 0.5, 0.2628], ["H", 0.5, 0.8333, 0.2628], ["H", 0.6667, 0.6667, 0.2628], ["H", 0.6667, 0.1667, 0.2628], ["H", 0.8333, 0.5, 0.2628], ["H", 0.0, 0.8333, 0.2628], ["H", 1.0, 0.3333, 0.2628], ["Al", 0.9856, 0.1584, 0.9424], ["Al", 0.5984, 0.9278, 0.8756], ["O", 0.7782, 0.0988, 0.7585], ["O", 0.7009, 0.3418, 0.756], ["O", 0.8485, 0.5317, 0.9076], ["N", 0.0291, 0.3244, 0.6954], ["O", 0.3932, 0.2406, 0.7499], ["O", 0.2872, 0.9448, 0.6978], ["O", 0.2151, 0.8676, 0.9601], ["O", 0.783, 0.6332, 0.8098], ["Al", 0.3664, 0.0228, 0.8696], ["Ti", 0.4965, 0.3501, 0.9436], ["O", 0.6895, 0.0949, 0.8995], ["Ti", 0.2076, 0.4503, 0.8817], ["N", 0.9002, 0.4699, 0.8014], ["O", 0.5103, 0.1955, 0.7031], ["Ti", 0.8492, 0.5327, 0.9457], ["N", 0.6511, 0.8383, 0.9592], ["O", 0.6865, 0.2647, 0.6526], ["O", 0.6418, 0.1772, 0.8021], ["O", 0.4973, 0.5447, 0.7493], ["Al", 0.1717, 0.9953, 0.8164], ["N", 0.9152, 0.3534, 0.8662], ["N", 0.0535, 0.292, 0.9102], ["O", 0.4773, 0.9583, 0.8553], ["O", 0.0419, 0.0283, 0.6506], ["O", 0.952, 0.7563, 0.7024], ["Ti", 0.8898, 0.0699, 0.8265], ["O", 0.4859, 0.5965, 0.8126], ["O", 0.9798, 0.0074, 0.9607], ["N", 0.6248, 0.5506, 0.8578], ["Al", 0.4257, 0.3938, 0.7699], ["O", 0.8002, 0.3169, 0.7033], ["O", 0.1356, 0.9608, 0.747], ["O", 0.3667, 0.0181, 0.9063], ["O", 0.3077, 0.5134, 0.704], ["O", 0.2174, 0.9833, 0.851], ["Al", 0.5767, 0.641, 0.8845], ["O", 0.1233, 0.6304, 0.6987], ["N", 0.8413, 0.002, 0.9163], ["Ti", 0.3252, 0.0753, 0.7279], ["Ti", 0.9906, 0.6687, 0.6738], ["O", 0.7644, 0.8953, 0.8065], ["O", 0.4026, 0.5627, 0.8992], ["O", 0.975, 0.1105, 0.8607], ["O", 0.8859, 0.1907, 0.6499], ["Ti", 0.8934, 0.1825, 0.8859], ["O", 0.813, 0.6449, 0.6518], ["O", 0.8485, 0.6445, 0.7563], ["Al", 0.9849, 0.824, 0.7658], ["O", 0.469, 0.9691, 0.6544], ["O", 0.2554, 0.585, 0.7514], ["N", 0.692, 0.8341, 0.6537], ["Ti", 0.1844, 0.0045, 0.6698], ["N", 0.1481, 0.5587, 0.9023], ["O", 0.4931, 0.3525, 0.9043], ["Ti", 0.6647, 0.011, 0.9362], ["N", 0.3748, 0.1803, 0.9587], ["Ti", 0.4992, 0.1855, 0.7809], ["Al", 0.9505, 0.651, 0.8184], ["Al", 0.3525, 0.0103, 0.9429], ["O", 0.5265, 0.8404, 0.9116], ["O", 0.7358, 0.071, 0.847], ["Al", 0.0355, 0.0403, 0.7301], ["O", 0.6754, 0.383, 0.9598], ["O", 0.5573, 0.3855, 0.7913], ["O", 0.519, 0.2034, 0.8547], ["Al", 0.0988, 0.2224, 0.7856], ["Ti", 0.4933, 0.6889, 0.9358], ["N", 0.6665, 0.0507, 0.7027], ["Ti", 0.1248, 0.4897, 0.7205], ["Ti", 0.3174, 0.7979, 0.6797], ["O", 0.4876, 0.5014, 0.9597], ["O", 0.2014, 0.3426, 0.6511], ["Ti", 0.8644, 0.1884, 0.722], ["O", 0.6248, 0.7888, 0.8614], ["N", 0.9053, 0.048, 0.702], ["Al", 0.6719, 0.6606, 0.6676], ["Al", 0.749, 0.9258, 0.7688], ["O", 0.0551, 0.8178, 0.8003], ["O", 0.2752, 0.3561, 0.7912], ["Ti", 0.981, 0.5301, 0.8827], ["Al", 0.5391, 0.9517, 0.7329], ["Al", 0.5742, 0.1196, 0.6772], ["O", 0.3419, 0.356, 0.8529], ["O", 0.3281, 0.1305, 0.6502], ["Al", 0.6071, 0.1201, 0.8387], ["O", 0.9632, 0.4947, 0.6517], ["N", 0.133, 0.8121, 0.653], ["Al", 0.867, 0.3288, 0.668], ["O", 0.8249, 0.1497, 0.9595], ["N", 0.186, 0.4771, 0.842], ["Ti", 0.7151, 0.91, 0.6899], ["O", 0.3185, 0.6518, 0.6523], ["O", 0.4999, 0.5331, 0.6539], ["N", 0.9582, 0.247, 0.8052], ["O", 0.6641, 0.6927, 0.9176], ["Ti", 0.5004, 0.3607, 0.865], ["O", 0.0666, 0.0735, 0.8069], ["O", 0.012, 0.6426, 0.852], ["O", 0.3205, 0.6248, 0.9575], ["Ti", 0.0294, 0.1847, 0.6732], ["Al", 0.7449, 0.4942, 0.782], ["Ti", 0.8121, 0.8544, 0.938], ["Al", 0.3309, 0.5053, 0.6664], ["Ti", 0.8468, 0.3042, 0.7795], ["O", 0.5796, 0.8364, 0.7531], ["Al", 0.0019, 0.4042, 0.8298], ["O", 0.9677, 0.373, 0.7476], ["O", 0.6959, 0.5028, 0.7047], ["O", 0.8528, 0.692, 0.9601], ["Ti", 0.6542, 0.6834, 0.8282], ["Ti", 0.4213, 0.6449, 0.7351], ["O", 0.8822, 0.8983, 0.7525], ["Al", 0.3227, 0.4551, 0.8245], ["O", 0.1765, 0.1078, 0.7021], ["O", 0.4505, 0.0334, 0.75], ["N", 0.428, 0.7995, 0.7077], ["O", 0.0634, 0.1888, 0.749], ["Al", 0.789, 0.6636, 0.7214], ["O", 0.3423, 0.0902, 0.7993], ["O", 0.6872, 0.7313, 0.7045], ["N", 0.9926, 0.4987, 0.9586], ["Al", 0.6652, 0.3435, 0.7173], ["O", 0.5162, 0.0147, 0.9583], ["O", 0.1231, 0.3149, 0.9621], ["Ti", 0.1294, 0.4752, 0.9397]]}, "definitions": "The barrier for holes is the channel's valence edge less the insulator's, and that for electrons is the insulator's conduction edge less the channel's. By our own rule, the glass's valence edge passes over one filled level for every 20 anions, which in oxides usually puts it 0.2 to 0.7 eV under the highest, and with nitrogen can put it further. Its conduction edge passes over up to as many empty levels that are spread over fewer than ten atoms.", "run_times": ["r²SCAN and HSE06 on the channel's crystal (4 atoms): 11 s on 16 vCPUs (Intel Xeon).", "melt, quench and vibrations of the glass with PET-MAD, 6 runs (114 atoms): 3,258 to 14,313 s each on 4 vCPUs (AMD EPYC).", "r²SCAN relaxation of the glass in the DFT code, 6 runs (114 atoms): 210 to 437 s each on 16 vCPUs (AMD EPYC, Intel Xeon).", "levels of the glass in the DFT code, once with HSE06 and twice with dielectric-dependent PBE0, 6 runs (114 atoms): 281 to 452 s each on 16 vCPUs (AMD EPYC, Intel Xeon).", "melt and quench of the insulator on the channel with PET-MAD, 10 runs (295 atoms): 728 to 14,176 s each on 16 vCPUs (AMD EPYC, Intel Xeon).", "r²SCAN relaxation of the stack in the DFT code, 10 runs (385 atoms): 306 to 834 s each on 16 vCPUs (AMD EPYC, Intel Xeon)."]}